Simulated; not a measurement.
{"formula": "CsTlWCl6", "space_group": "P312", "property": "orbital make-up of the electronic states", "method": {"name": "r²SCAN+U+rVV10 (U = 3 eV on W), with Löwdin's projections of the states", "program": "our DFT code", "known_error": "In our tests on eleven compounds of Cr to Ni, VASP's U, which acts on other orbitals than our DFT code's, gave the d states 1 to 9 points more of the valence edge, in one made the lowest empty state another band's, and moved the d states' centre up by up to 0.4 eV and the anion's p down by up to 0.6 in the five where those were compared, while another choice of orbitals often changes a share by 10 to 60% of itself."}, "notes": ["Our DFT code projects the states on free atoms' orbitals, made orthogonal by Löwdin's method, and our own script averages over energy, so counts and shares are approximate.", "A shell's centre is the mean energy of the middle 80% of its filled states, over all its element's atoms, and its marks are the means around their 10% and 90% points. Its count includes its share of the bonds, so a formally empty shell has one too.", "Energies are from the valence-band top, and states are counted down to −17 eV. A shell may have gaps between its marks, so its centre is a mean and needn't be a level. Weight in a distant band can pull a mark far out, and the centre too.", "The U lowers the filled states of the shell that it acts on and raises the empty ones, so these figures depend on its size.", "The shares of the highest filled and the lowest empty state are means over any states that are degenerate with them. Those within 0.3 eV can differ, since a flatter band nearby can outweigh that state.", "The rest of the states lies in shells that aren't named, such as most elements' outer s, or in no orbital, as between the atoms. Most metals' empty p shells aren't projected on, so their neighbours' counts and shares take in part of that weight.", "The empty d shell of Cs isn't projected on, so the other atoms' shares take in part of that weight.", "These states are calculated without spin–orbit coupling, which would split Cs 5p, Tl 6p and W 5d.", "The remaining notes are on the crystal's structure and ground state.", "The magnetic orders were compared without spin–orbit coupling, which is strong on W, and can change which is lowest.", "r²SCAN+U+rVV10 can choose the wrong magnetic order, or give one to a crystal that really has none."], "caution": "The crystal's structure or ground state is in some doubt; see the notes after the results.", "structure": {"cell": {"a": 7.571, "c": 6.443}, "sites": [["Cs", "1a", 0, 0, 0], ["Tl", "1d", "1/3", "2/3", 0.5], ["W", "1f", "2/3", "1/3", 0.5], ["Cl", "6l", 0.4115, 0.0728, 0.7168]], "relaxed_in": "r²SCAN+U+rVV10 (U = 3 eV on W)", "starting_structure": "a calculated one from the Alexandria database"}, "values": {"filled_shells": {"Cs 5p": {"electrons_per_atom": 6.0, "centre_eV": -7.37, "lower_mark_eV": -7.4, "upper_mark_eV": -7.0}, "Tl 6s": {"electrons_per_atom": 2.0, "centre_eV": -3.61, "lower_mark_eV": -5.4, "upper_mark_eV": -1.0}, "Tl 6p": {"electrons_per_atom": 0.7, "centre_eV": null, "lower_mark_eV": null, "upper_mark_eV": -1.6}, "W 5d": {"electrons_per_atom": 4.2, "centre_eV": null, "lower_mark_eV": null, "upper_mark_eV": -0.4}, "Cl 3p": {"electrons_per_atom": 5.5, "centre_eV": -2.74, "lower_mark_eV": -4.6, "upper_mark_eV": -1.5}}, "shares_within_0.3_eV_of_the_valence_band_top_percent": {"Cl 3p": 52, "W 5d": 35, "Tl 6s": 10, "Tl 6p": 1, "the rest": 2}, "shares_within_0.3_eV_of_the_conduction_band_bottom_percent": {"W 5d": 71, "Cl 3p": 24, "Tl 6p": 1, "Tl 6s": 1, "the rest": 3}, "shares_of_the_highest_filled_state_percent": {"Cl 3p": 54, "W 5d": 33, "Tl 6s": 11, "the rest": 1}, "shares_of_the_lowest_empty_state_percent": {"W 5d": 74, "Cl 3p": 22, "Tl 6p": 2, "the rest": 3}}, "ground_state": {"method": "r²SCAN+U+rVV10", "program": "our DFT code", "energy_above_hull_meV_per_atom": 116, "magnetic_order": "antiferromagnetic", "kind_of_order_is_decided_in_this_method": false}, "notes_on_the_results": {"notes": ["Part of Tl 6p lies far down, among the s bands, which pull its lower mark down to −15.2 eV, and can pull its centre too, which comes out at −5.49 eV, so neither is given as a value.", "Part of W 5d lies far down, among the s bands, which pull its lower mark down to −8.8 eV, and can pull its centre too, which comes out at −3.65 eV, so neither is given as a value.", "The highest energy at which Cs 5p holds most of the states is −7.31 eV, and the next band begins 1.80 eV above that.", "The remaining notes are on the crystal's structure and ground state.", "The magnetic order is undecided, since the lowest states are too close to rank with confidence.", "The gap depends on the order: in r²SCAN+U+rVV10 and on the same k-points, another state, with a net moment of 2.0 μB per formula unit, has a gap that is 0.15 eV narrower.", "The electrons with a U may settle in several states, and this is the lowest that a search found in this cell.", "The gap in r²SCAN+U+rVV10 may be too narrow, but a U on Mo or W can also open a gap in a crystal that is really a metal."]}, "run_times": {"this_property": ["Our DFT code, r²SCAN+U+rVV10 single point with density of states (18 atoms, 48 k-points, 405-point k-mesh for the density of states, spin-polarised): 1.8 min on 16 vCPUs (Intel Xeon)."]}}